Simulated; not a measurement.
{"formula": "RbAg3S2", "space_group": "C2/m", "property": "lattice thermal conductivity", "of": {"temperature_K": 600}, "method": {"name": "the phonons' Boltzmann equation with three-phonon, four-phonon and isotope scattering, and wave-like tunnelling between branches, on forces from r²SCAN", "program": "The DFT code, phono3py 4.13 and FourPhonon 1.3, with our own scripts for the force constants", "known_error": "In our tests near 300 K, some in PBEsol, crystals that were too anharmonic for this method or had imaginary modes came out at 0.3 to 4 times the measured value."}, "notes": ["The crystal is taken as perfectly ordered, and any mixing of its elements on one kind of site, as in a solid solution, would usually lower the conductivity, and greatly if their masses differ widely.", "An element's sites are numbered in the order in which the structure lists them.", "Wavevectors q are in the reciprocal axes of the conventional cell.", "The remaining notes are on the crystal's structure and ground state.", "r²SCAN puts Cu's and Ag's filled d levels too high, so such a compound's gap is typically 0.6 to 1.1 eV too narrow, and can close."], "caution": "Some of these results are doubtful; see the notes after them.", "values": {"conductivity_W_per_m_K": null}, "structure": {"cell": {"a": 16.073, "b": 4.298, "c": 8.858, "beta": 114.34}, "sites": [["Rb", "4i", 0.1329, 0, 0.0414], ["Ag", "4i", 0.0604, 0, 0.4054], ["Ag", "4i", 0.3111, 0, 0.5865], ["Ag", "4i", 0.4025, 0, 0.3493], ["S", "4i", 0.1967, 0, 0.704], ["S", "4i", 0.4805, 0, 0.773]], "relaxed_in": "r²SCAN", "starting_structure": "a calculated one from the Materials Project"}, "ground_state": {"method": "r²SCAN", "program": "dft", "energy_above_hull_meV_per_atom": 9, "magnetic_order": "none"}, "notes_on_the_results": {"notes": ["The conductivity isn't settled, since in displacements as large as thermal motion's at 600 K the cubic forces are 47.3% of the harmonic ones, and we trust force constants of the lattice at rest only up to 30%. The fitted force constants give no imaginary phonon.", "Its phonons' widths are on average 44.1% of their frequencies, counting none as over 100%, where we trust this perturbation theory only up to 8%. Without four-phonon scattering, whose calculated rates are unsure once they are so high, the mean width would be 20.6%. The solution itself came to 0.25 W/(m K), as a mean over directions. That and the figures below may be far off, and count as no values. In our tests, crystals that were too anharmonic mostly came out at 0.4 to 0.9 times their measured conductivities, but CuI at 4 times. The force constants were fitted to the forces in 118 randomly displaced supercells, with Born charges found by perturbation theory with r²SCAN.", "By direction, the solution came to 0.27 W/(m K) along a, 0.29 along b and 0.20 along c.", "The heat capacity is 1.77 MJ/(m³ K). In displacements as large as classical thermal motion's, the cubic forces are 47% of the harmonic ones. The strongest bonds set that figure, which says little of a loosely held atom. Over all the modes, most of which carry little heat, the phonons' widths are on average 44.1% of their frequencies, and would be 20.6% without four-phonon scattering. Four-phonon collisions make 42% of the scattering of those that carry the heat.", "Half of the heat is carried by phonons below 25 cm⁻¹, and nine tenths below 201, in a spectrum that reaches 275 and whose widest gap runs from 104 to 142. Half is carried by free paths of over 0.88 nm, in modes that hold 0.77% of the heat capacity. Half is carried by phonons that are faster than 1.5 km/s, and half by those that live longer than 0.66 ps. These medians follow whichever modes still carry the heat, so more scattering can raise them.", "By frequency, in steps of 25 cm⁻¹ from zero, the shares of the heat are 50, 14, 10, 4, 0, 0, 3, 8 and 7%, with 3% above 225. By branch, counted from the lowest at each wavevector, the first 6 carry 13, 26, 20, 1, 2 and 1%, and the other 30 together 38%.", "These are the 8 modes with the largest shares of the heat on this mesh of 630 wavevectors, each with its number of equivalent wavevectors, its frequency, speed and lifetime, and their joint share: branch 3 at q = (0, 0, 1/7), ×2, 17 cm⁻¹, 2.8 km/s, 7.1 ps, 7.8%; branch 3 at q = (0, 1/15, 0), ×2, 17 cm⁻¹, 3.2 km/s, 2.7 ps, 3.3%; branch 2 at q = (0, 0, 1/7), ×2, 10 cm⁻¹, 1.7 km/s, 6.5 ps, 2.8%; branch 3 at q = (0, 1/15, 1/7), ×4, 24 cm⁻¹, 2.8 km/s, 1.3 ps, 2.5%; branch 2 at q = (1/3, 1/15, −1/7), ×4, 16 cm⁻¹, 1.9 km/s, 2.5 ps, 2.5%; branch 2 at q = (0, 1/15, 1/7), ×4, 12 cm⁻¹, 1.5 km/s, 3.7 ps, 2.0%; branch 2 at q = (1/3, 1/15, 0), ×4, 17 cm⁻¹, 1.7 km/s, 2.5 ps, 2.0%; branch 2 at q = (0, 1/15, 0), ×2, 10 cm⁻¹, 1.9 km/s, 4.5 ps, 1.9%. The modes nearest Γ also stand for the longer waves that the mesh misses, so their shares, and those of the lowest frequencies, depend on the mesh. The four-phonon rates are sampled at random, so the lifetime and share of a mode that is scattered mostly that way can be far off.", "It would be 21% higher without four-phonon scattering, the same with one isotope of each element, and the same by relaxation times, which treat every collision as resisting the flow. Tunnelling between modes gives 77% of it, or 0.20 W/(m K), which is left out of the shares of the heat above. Our own correction for the longest sound waves, which phono3py's mesh samples poorly, gives 3% of the conductivity. In grains of 100 nm, whose walls scatter every phonon, it is 0.25 W/(m K), or 100% as much. That includes 0.20 W/(m K) of tunnelling, which was calculated again with the walls' scattering added to the modes' widths. Of the heat in those grains, tunnelling aside, half is carried below 26 cm⁻¹ and nine tenths below 202, and the lowest three branches carry 57%. With tunnelling, the conductivity within such a grain is 0.27 W/(m K) along a, 0.29 along b and 0.20 along c. Tunnelling isn't calculated again for the mean values without four-phonon scattering and with one isotope of each element, but is held at 0.20 W/(m K).", "By the fitted force constants, the lowest optical mode at Γ is 32 cm⁻¹, moving the atoms mostly along b, with 77% of its kinetic energy on Ag (52% on Ag3 and 24% on Ag1) and 16% on S; and the lowest mode of the waves that double the cell, at q = (1, 0, 1/2), is 17 cm⁻¹, moving the atoms mostly along b, with 77% of its kinetic energy on Ag (27% on Ag1 and 25% on Ag3), 11% on Rb and 11% on S. Under 40 cm⁻¹ the fit can be off by tens of cm⁻¹, and can hide a weak instability. A mode can be low because its atoms are heavy, so these shares needn't show which atom is held most loosely.", "At 600 K its phonons are strongly damped. Heat then also shifts their frequencies, which is left out, and can change the value by a third or more.", "A separate calculation of its harmonic spectrum, by frozen waves, found no imaginary mode at its own wavevectors.", "The remaining notes are on the crystal's structure and ground state.", "Another structure of this formula, one from OQMD in space group P-3m1, lies 6 meV per atom below the crystal."]}, "run_times": {"this_property": ["Drawing of randomly displaced supercells: 2 s on 4 vCPUs (AMD EPYC).", "r²SCAN single point, 88 runs: from 9 s (60 atoms, 4 k-points) to 42 s (60 atoms, 18 k-points) on 16 vCPUs (AMD EPYC), summing to 23 min.", "r²SCAN single point, 34 runs: from 16 s (48 atoms, 4 k-points) to 32 s (36 atoms, 8 k-points) on 4 vCPUs (AMD EPYC), summing to 15 min.", "r²SCAN DFPT permittivity and Born charges with their ground state (12 atoms, 144 k-points, 576-point k-mesh for the density and further k-points of its own for the field's response): 3.6 min on 16 vCPUs (AMD EPYC).", "phono3py and FourPhonon, phonon Boltzmann transport with three-phonon scattering and randomly sampled four-phonon processes, after a fit of force constants to given forces (12 atoms, 630 three-phonon q-points): 4.2 min on 16 vCPUs (AMD EPYC).", "Together these used 9.1 vCPU-hours."]}}